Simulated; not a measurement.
{"formula": "K2(HCO3)F·H2O", "space_group": "P2_1/m", "property": "spin–orbit splittings at the band edges", "method": {"name": "r²SCAN with spin–orbit coupling", "program": "dft", "known_error": "In our tests on 11 semiconductors with no atom heavier than tellurium, r²SCAN's split-off energies were typically 5% under the measured ones (in Carrier and Wei, arXiv:cond-mat/0403409), while its gaps are usually too narrow, and its spin splittings have had only one test against measurement (Sakano et al., arXiv:1205.3005)."}, "notes": ["The bands, and so the gap, were made self-consistent with spin–orbit coupling, with no atom moved.", "The crystal has an inversion, which with time reversal keeps every level twofold, so no band's spins are split.", "Coordinates of k are in the reciprocal axes of the conventional cell.", "The remaining notes are on the crystal's structure and ground state.", "The gap in r²SCAN is typically 20 to 30% too narrow, by our tests."], "structure": {"cell": {"a": 5.431, "b": 7.152, "c": 7.443, "beta": 105.36}, "sites": [["K", "4f", 0.2048, 0.0033, 0.2657], ["H", "2e", 0.2881, 0.25, 0.8562], ["H", "2e", 0.291, 0.25, 0.6465], ["H", "2e", 0.6881, 0.25, 0.3901], ["C", "2e", 0.6902, 0.25, 0.1292], ["O", "2e", 0.1764, 0.25, 0.7279], ["O", "2e", 0.4503, 0.25, 0.0876], ["O", "2e", 0.8166, 0.25, 0.3141], ["O", "2e", 0.8313, 0.25, 0.0203], ["F", "2e", 0.5022, 0.25, 0.5103]], "relaxed_in": "r²SCAN", "starting_structure": "a measured one from the Crystallography Open Database"}, "values": {"r²SCAN_gap_without_the_coupling_eV": 5.58, "r²SCAN_gap_with_the_coupling_eV": 5.58, "valence_top_at": "near k = (0.08, 0.08, −0.25)", "conduction_bottom_at": "Γ", "valence_spin_splitting_meV": 0, "valence_spin_splitting_coefficient_α_eV_Å": 0, "conduction_spin_splitting_meV": 0, "conduction_spin_splitting_coefficient_α_eV_Å": 0}, "ground_state": {"method": "r²SCAN", "program": "dft", "energy_above_hull_meV_per_atom": 0, "magnetic_order": "none"}, "notes_on_the_results": {"notes": ["Without the coupling, neither edge is a threefold level that lies clear of the other bands, so no split-off energy is given."]}, "run_times": {"this_property": ["r²SCAN+SOC single point with band energies (22 atoms, 36 k-points, with a search for the band edges over many further k-points): 18 s on 16 vCPUs (AMD EPYC)."]}}